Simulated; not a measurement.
{"formula": "SnS2", "space_group": "P-3m1", "property": "point defect", "of": {"defect": "S on Sn's site"}, "method": {"name": "DD-RSH-CAM supercell at one k-point, with the atoms held where r²SCAN+rVV10 left them after a search in PBEsol, and corrected for its size", "program": "VASP 6.6.1, with our DFT code for the band gap and the permittivities, and pydefect 0.10.1 for the correction", "known_error": "This sort of defect wasn't checked systematically, but donors' levels deeper than 0.1 eV were 0.4 eV from measured ones on average, and anion vacancies' 0.2 eV."}, "notes": ["Charges from +2 to 0 were calculated, in a supercell of 54 atoms whose images lie 11.0 Å apart. There, at one mean-value k-point, away from Γ, VASP relaxed seven defect structures with PBEsol, and then, with r²SCAN+rVV10, the best at each charge that the defect held. A relaxation stops, often at its first step in the second functional, once it is predicted to gain under 4 meV more in the first or 8 meV in the second, and that gain is counted. One that runs out of steps may have up to 50 meV left. The size correction (after Kumagai and Oba) uses a static permittivity of 5.6 to 17.0 by axis.", "Only the nearest neighbours are listed, so longer bonds may be left out.", "The remaining notes are on the crystal's structure and ground state.", "The gap in r²SCAN+rVV10 is typically 20 to 30% too narrow, by our tests."], "caution": "Some of these results are doubtful; see the notes after them.", "values": {"host_band_gap_eV": 2.69, "stable_charges": [1, 0], "further_charges_may_be_stable": true, "transition_levels": [{"charges": "+1/0", "above_valence_band_eV": 0.45, "below_conduction_band_eV": 2.24}]}, "structure": {"cell": {"a": 3.661, "c": 5.965}, "sites": [["Sn", "1a", 0, 0, 0], ["S", "2d", "1/3", "2/3", 0.2455]], "relaxed_in": "r²SCAN+rVV10", "starting_structure": "a measured one from the Crystallography Open Database"}, "ground_state": {"method": "r²SCAN+rVV10", "program": "our DFT code", "energy_above_hull_meV_per_atom": 0, "magnetic_order": "none"}, "notes_on_the_results": {"notes": ["VASP then ran DD-RSH-CAM on two of the defect's structures and on the perfect cell, with the atoms held. Those are the states that were stable in r²SCAN or might become so, and the hybrid hasn't tested any other charge. The valence-band top is the perfect cell's highest level, moved by r²SCAN's step from its k-point to the true top, and the gap of 2.7 eV is DD-RSH-CAM's by our DFT code. These values leave out spin–orbit coupling, which hardly changes the ground state's gap. DD-RSH-CAM's share of exact exchange falls from 100% at short range to 15% at long range, which is the inverse of the crystal's electronic permittivity, and is half way between at 0.4 Å.", "As the Fermi level rises through the gap, the defect's charge goes from +1 to 0. (+1/0) lies 0.45 eV above the valence-band top and 2.24 eV below the conduction-band bottom. No negative state was found to be stable in the gap.", "Counting from the valence-band top, the study from r²SCAN+rVV10's energies, in HSE06's gap of 2.3 eV, has (+1/0) at 0.30 eV. That puts (+1/0) 2.02 eV below HSE06's conduction-band bottom.", "At a charge of +1, with one unpaired electron and 81% of the atoms' spin on six S, it has 6 S at 2.40 to 2.43 Å, where Sn had 6 S at 2.57 Å. At a charge of 0, it has 6 S at 2.46 to 2.49 Å, where Sn had 6 S at 2.57 Å.", "No run was made at a negative charge, since the search stops where PBEsol shows no level of the defect's own for more electrons, so such a state isn't ruled out."]}, "run_times": {"this_property": ["Our DFT code, r²SCAN DFPT permittivity and Born charges with their ground state (3 atoms, 243 k-points, further k-points of its own for the field's response): 18 s on 4 vCPUs (AMD EPYC).", "Our DFT code, RPA@r²SCAN dielectric matrix at one q-point with its ground state (3 atoms, 9 k-points, 621 empty bands, 150 eV screening cutoff): 5 s on 4 vCPUs (AMD EPYC).", "Our DFT code, DD-RSH-CAM single point (3 atoms, 196 k-points): 13 s on 16 vCPUs (AMD EPYC).", "Our DFT code, DD-RSH-CAM's screened stand-in single point with band energies (3 atoms, 196 k-points, bands at 3 k-points): 21 s on 16 vCPUs (AMD EPYC).", "Our DFT code, r²SCAN single point, 2 runs (3 atoms): 3 s (196 k-points) and 4 s (700 k-points) on 4 vCPUs.", "Our DFT code, r²SCAN single point with band energies, 4 runs (3 atoms): from 3 s (196 k-points, bands at 32 k-points) to 7 s (288 k-points, bands at 4 k-points) on 4 vCPUs, summing to 18 s.", "Our DFT code, HSE06 single point with band energies (3 atoms, 196 k-points, bands at 3 k-points): 13 s on 16 vCPUs (AMD EPYC).", "Our DFT code, r²SCAN DFPT Γ-point phonons, permittivity and Born charges with their ground state (3 atoms, 243 k-points, further k-points of its own for the field's response): 20 s on 4 vCPUs (AMD EPYC).", "pydefect, finite-size charge corrections, 6 runs: 2 to 3 s each on 4 vCPUs (AMD EPYC), summing to 14 s.", "Its runs, timed or not, include those on the perfect crystal, and the semilocal search for the defect's structures."]}}